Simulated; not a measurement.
{"material": "amorphous Ti₀.₇Y₀.₃O₁.₈₅ on GaN", "family": "amorphous insulators on GaN and silicon carbide", "design": {"channel": "GaN", "host": "Ti", "guest": "Y", "share": 0.3, "nitrogen": 0}, "what": "one periodic stack of amorphous Ti₀.₇Y₀.₃O₁.₈₅ and GaN(0001), with two interfaces", "formula": "Ga120Ti28Y12H18N120O83", "method": "Quenched from the melt with the learned potential PET-MAD, and partly relaxed in r²SCAN with the channel's inner planes held. The barriers use this stack's line-up, HSE06 edges for the channel, and dielectric-dependent PBE0 edges for the vibrating glass. The channel is two mirrored halves, whose backs are capped with hydrogen and face each other across a gap.", "check_against_measurements": {"summary": "Barriers for holes were compared with 18 photoemission values from three groups, mostly of simple oxides on GaN. A change of insulator within one group's values was 0.63 eV off, against 1.03 eV for predicting no change, but among the metal oxides alone it was hardly better than predicting no change. Barriers for electrons failed the same check (1.6 eV off, no better than no change), and oxynitrides, the interface's own dipole and the other properties are unchecked.", "properties": {"barrier for holes": {"bar": "missed, with an error in a change of 0.63 eV, where 0.5 was allowed and predicting no change gives 1.03", "least_change_taken_as_resolved": "0.65 eV"}}, "failed": {"barrier for electrons": "an error in a change of 1.63 eV, against a bar of 0.50 and 1.60 for predicting no change"}}, "known_limit": "Against 12 measured cases on GaN and SiC, ten of this method's conduction edges were within about 0.8 eV, as often high as low. MgO's was about 3 eV too low, and that of an oxide of Al and Ti 1.5 eV too high. So a change in the barrier for electrons between insulators was no better than predicting none.", "caveats": ["By our own rule, a cell is partly crystallised if its cations' strongest Bragg peak is over half a perfect crystal's. Glassy ones have 0.15 to 0.4 of it, and some lie between.", "The hybrid's gaps of these glasses can miss those of real films by about 2 eV either way. Silica's is 9.9 eV against a measured 8.9 (Afanas'ev and Stesmans, 2000), and MgO's barriers on GaN are 2.3 eV for holes and 0.1 for electrons, against a measured 1.2 and 2.8 (Supardan and colleagues, 2019)."], "against_photoemission": "This very pair wasn't compared. In the check's TiO₂ on GaN, the insulator's conduction edge over the channel's valence edge is 0.53 eV above one group's measured value, and the barrier for holes is 0.34 eV above one group's measured value. This design may miss by another amount.", "quench_ps": 13.8, "partly_crystallised": false, "strongest_bragg_peak_of_the_cations": 0.192, "barriers_ev": {"electrons": 1.207, "holes": 0.54}, "r2scan_gap_at_one_k_point_ev": 2.102, "largest_force_left_ev_angstrom": 0.106, "structure_from_learned_potential": {"lattice_angstrom": [[9.567, 5.524, 0.0], [-9.567, 5.524, 0.0], [0.0, 0.0, 46.903]], "sites_fractional": [["Ga", 0.9999, 0.5012, 0.5981], ["Ga", 0.1698, 0.8377, 0.5986], ["Ga", 0.9986, 0.9958, 0.5982], ["Ga", 0.1674, 0.3347, 0.5989], ["Ga", 0.3345, 0.6683, 0.5985], ["Ga", 0.3368, 0.1692, 0.5974], ["Ga", 0.5043, 0.5027, 0.5987], ["Ga", 0.6639, 0.8329, 0.5994], ["Ga", 0.5008, 0.0013, 0.5961], ["Ga", 0.6708, 0.3349, 0.5986], ["Ga", 0.8366, 0.6664, 0.5981], ["Ga", 0.8333, 0.1669, 0.5984], ["N", 0.1678, 0.6698, 0.585], ["N", 0.3334, 0.0006, 0.5836], ["N", 0.1657, 0.1666, 0.5857], ["N", 0.3361, 0.501, 0.585], ["N", 0.4996, 0.8325, 0.5842], ["N", 0.505, 0.337, 0.5848], ["N", 0.6716, 0.6707, 0.5851], ["N", 0.8323, 0.9987, 0.5851], ["N", 0.6678, 0.168, 0.584], ["N", 0.835, 0.5008, 0.584], ["N", 0.0023, 0.8326, 0.5841], ["N", 0.9998, 0.3335, 0.5847], ["Ga", 0.1669, 0.6674, 0.5432], ["Ga", 0.3329, 0.9996, 0.5425], ["Ga", 0.1663, 0.1667, 0.5434], ["Ga", 0.3339, 0.5002, 0.5433], ["Ga", 0.5001, 0.8328, 0.5428], ["Ga", 0.5013, 0.3343, 0.5431], ["Ga", 0.6676, 0.6675, 0.5433], ["Ga", 0.8328, 0.9995, 0.5433], ["Ga", 0.6672, 0.1673, 0.5427], ["Ga", 0.8336, 0.5001, 0.5428], ["Ga", 0.0004, 0.833, 0.5428], ["Ga", 0.9999, 0.3333, 0.5431], ["N", 0.0, 0.5, 0.5292], ["N", 0.1667, 0.8333, 0.5292], ["N", 0.0, 0.0, 0.5292], ["N", 0.1667, 0.3333, 0.5292], ["N", 0.3333, 0.6667, 0.5292], ["N", 0.3333, 0.1667, 0.5292], ["N", 0.5, 0.5, 0.5292], ["N", 0.6667, 0.8333, 0.5292], ["N", 0.5, 0.0, 0.5292], ["N", 0.6667, 0.3333, 0.5292], ["N", 0.8333, 0.6667, 0.5292], ["N", 0.8333, 0.1667, 0.5292], ["Ga", 0.0, 0.5, 0.4875], ["Ga", 0.1667, 0.8333, 0.4875], ["Ga", 0.0, 0.0, 0.4875], ["Ga", 0.1667, 0.3333, 0.4875], ["Ga", 0.3333, 0.6667, 0.4875], ["Ga", 0.3333, 0.1667, 0.4875], ["Ga", 0.5, 0.5, 0.4875], ["Ga", 0.6667, 0.8333, 0.4875], ["Ga", 0.5, 0.0, 0.4875], ["Ga", 0.6667, 0.3333, 0.4875], ["Ga", 0.8333, 0.6667, 0.4875], ["Ga", 0.8333, 0.1667, 0.4875], ["N", 0.1667, 0.6667, 0.4738], ["N", 0.3333, 1.0, 0.4738], ["N", 0.1667, 0.1667, 0.4738], ["N", 0.3333, 0.5, 0.4738], ["N", 0.5, 0.8333, 0.4738], ["N", 0.5, 0.3333, 0.4738], ["N", 0.6667, 0.6667, 0.4738], ["N", 0.8333, 1.0, 0.4738], ["N", 0.6667, 0.1667, 0.4738], ["N", 0.8333, 0.5, 0.4738], ["N", 0.0, 0.8333, 0.4738], ["N", 1.0, 0.3333, 0.4738], ["Ga", 0.1667, 0.6667, 0.4321], ["Ga", 0.3333, 1.0, 0.4321], ["Ga", 0.1667, 0.1667, 0.4321], ["Ga", 0.3333, 0.5, 0.4321], ["Ga", 0.5, 0.8333, 0.4321], ["Ga", 0.5, 0.3333, 0.4321], ["Ga", 0.6667, 0.6667, 0.4321], ["Ga", 0.8333, 1.0, 0.4321], ["Ga", 0.6667, 0.1667, 0.4321], ["Ga", 0.8333, 0.5, 0.4321], ["Ga", 0.0, 0.8333, 0.4321], ["Ga", 1.0, 0.3333, 0.4321], ["N", 0.0, 0.5, 0.4184], ["N", 0.1667, 0.8333, 0.4184], ["N", 0.0, 0.0, 0.4184], ["N", 0.1667, 0.3333, 0.4184], ["N", 0.3333, 0.6667, 0.4184], ["N", 0.3333, 0.1667, 0.4184], ["N", 0.5, 0.5, 0.4184], ["N", 0.6667, 0.8333, 0.4184], ["N", 0.5, 0.0, 0.4184], ["N", 0.6667, 0.3333, 0.4184], ["N", 0.8333, 0.6667, 0.4184], ["N", 0.8333, 0.1667, 0.4184], ["Ga", 0.0, 0.5, 0.3767], ["Ga", 0.1667, 0.8333, 0.3767], ["Ga", 0.0, 0.0, 0.3767], ["Ga", 0.1667, 0.3333, 0.3767], ["Ga", 0.3333, 0.6667, 0.3767], ["Ga", 0.3333, 0.1667, 0.3767], ["Ga", 0.5, 0.5, 0.3767], ["Ga", 0.6667, 0.8333, 0.3767], ["Ga", 0.5, 0.0, 0.3767], ["Ga", 0.6667, 0.3333, 0.3767], ["Ga", 0.8333, 0.6667, 0.3767], ["Ga", 0.8333, 0.1667, 0.3767], ["N", 0.1667, 0.6667, 0.3631], ["N", 0.3333, 1.0, 0.3631], ["N", 0.1667, 0.1667, 0.3631], ["N", 0.3333, 0.5, 0.3631], ["N", 0.5, 0.8333, 0.3631], ["N", 0.5, 0.3333, 0.3631], ["N", 0.6667, 0.6667, 0.3631], ["N", 0.8333, 1.0, 0.3631], ["N", 0.6667, 0.1667, 0.3631], ["N", 0.8333, 0.5, 0.3631], ["N", 0.0, 0.8333, 0.3631], ["N", 1.0, 0.3333, 0.3631], ["H", 0.3333, 1.0, 0.3413], ["H", 0.1667, 0.1667, 0.3413], ["H", 0.3333, 0.5, 0.3413], ["H", 0.5, 0.8333, 0.3413], ["H", 0.6667, 0.6667, 0.3413], ["H", 0.6667, 0.1667, 0.3413], ["H", 0.8333, 0.5, 0.3413], ["H", 0.0, 0.8333, 0.3413], ["H", 1.0, 0.3333, 0.3413], ["Ga", 0.9992, 0.4968, 0.0004], ["Ga", 0.1664, 0.8308, 0.0039], ["Ga", 0.998, 0.9964, 0.9994], ["Ga", 0.1632, 0.3302, 0.9994], ["Ga", 0.3286, 0.6605, 0.9985], ["Ga", 0.3329, 0.166, 0.0079], ["Ga", 0.5026, 0.5021, 0.9985], ["Ga", 0.6591, 0.8347, 0.998], ["Ga", 0.499, 0.0066, 0.999], ["Ga", 0.6703, 0.3335, 0.0004], ["Ga", 0.8365, 0.6692, 0.0005], ["Ga", 0.8335, 0.1651, 0.0006], ["N", 0.1663, 0.6624, 0.0143], ["N", 0.3341, 0.001, 0.0159], ["N", 0.1643, 0.1643, 0.0138], ["N", 0.3338, 0.4961, 0.0126], ["N", 0.4916, 0.8342, 0.0124], ["N", 0.5015, 0.3343, 0.0134], ["N", 0.6667, 0.6705, 0.0127], ["N", 0.8297, 0.995, 0.0131], ["N", 0.6677, 0.1666, 0.0137], ["N", 0.8345, 0.5011, 0.0139], ["N", 0.0001, 0.8342, 0.0145], ["N", 0.9987, 0.3304, 0.0146], ["Ga", 0.167, 0.665, 0.0556], ["Ga", 0.3343, 0.999, 0.0571], ["Ga", 0.1643, 0.1664, 0.0561], ["Ga", 0.3335, 0.4996, 0.0547], ["Ga", 0.4987, 0.8332, 0.0545], ["Ga", 0.5023, 0.3358, 0.056], ["Ga", 0.6669, 0.6681, 0.0547], ["Ga", 0.8322, 0.9987, 0.0549], ["Ga", 0.667, 0.1664, 0.0553], ["Ga", 0.8343, 0.5006, 0.0554], ["Ga", 0.9993, 0.8336, 0.0558], ["Ga", 0.9996, 0.3329, 0.0556], ["N", 0.0, 0.5, 0.069], ["N", 0.1667, 0.8333, 0.069], ["N", 0.0, 0.0, 0.069], ["N", 0.1667, 0.3333, 0.069], ["N", 0.3333, 0.6667, 0.069], ["N", 0.3333, 0.1667, 0.069], ["N", 0.5, 0.5, 0.069], ["N", 0.6667, 0.8333, 0.069], ["N", 0.5, 0.0, 0.069], ["N", 0.6667, 0.3333, 0.069], ["N", 0.8333, 0.6667, 0.069], ["N", 0.8333, 0.1667, 0.069], ["Ga", 0.0, 0.5, 0.1107], ["Ga", 0.1667, 0.8333, 0.1107], ["Ga", 0.0, 0.0, 0.1107], ["Ga", 0.1667, 0.3333, 0.1107], ["Ga", 0.3333, 0.6667, 0.1107], ["Ga", 0.3333, 0.1667, 0.1107], ["Ga", 0.5, 0.5, 0.1107], ["Ga", 0.6667, 0.8333, 0.1107], ["Ga", 0.5, 0.0, 0.1107], ["Ga", 0.6667, 0.3333, 0.1107], ["Ga", 0.8333, 0.6667, 0.1107], ["Ga", 0.8333, 0.1667, 0.1107], ["N", 0.1667, 0.6667, 0.1244], ["N", 0.3333, 1.0, 0.1244], ["N", 0.1667, 0.1667, 0.1244], ["N", 0.3333, 0.5, 0.1244], ["N", 0.5, 0.8333, 0.1244], ["N", 0.5, 0.3333, 0.1244], ["N", 0.6667, 0.6667, 0.1244], ["N", 0.8333, 1.0, 0.1244], ["N", 0.6667, 0.1667, 0.1244], ["N", 0.8333, 0.5, 0.1244], ["N", 0.0, 0.8333, 0.1244], ["N", 1.0, 0.3333, 0.1244], ["Ga", 0.1667, 0.6667, 0.1661], ["Ga", 0.3333, 1.0, 0.1661], ["Ga", 0.1667, 0.1667, 0.1661], ["Ga", 0.3333, 0.5, 0.1661], ["Ga", 0.5, 0.8333, 0.1661], ["Ga", 0.5, 0.3333, 0.1661], ["Ga", 0.6667, 0.6667, 0.1661], ["Ga", 0.8333, 1.0, 0.1661], ["Ga", 0.6667, 0.1667, 0.1661], ["Ga", 0.8333, 0.5, 0.1661], ["Ga", 0.0, 0.8333, 0.1661], ["Ga", 1.0, 0.3333, 0.1661], ["N", 0.0, 0.5, 0.1798], ["N", 0.1667, 0.8333, 0.1798], ["N", 0.0, 0.0, 0.1798], ["N", 0.1667, 0.3333, 0.1798], ["N", 0.3333, 0.6667, 0.1798], ["N", 0.3333, 0.1667, 0.1798], ["N", 0.5, 0.5, 0.1798], ["N", 0.6667, 0.8333, 0.1798], ["N", 0.5, 0.0, 0.1798], ["N", 0.6667, 0.3333, 0.1798], ["N", 0.8333, 0.6667, 0.1798], ["N", 0.8333, 0.1667, 0.1798], ["Ga", 0.0, 0.5, 0.2215], ["Ga", 0.1667, 0.8333, 0.2215], ["Ga", 0.0, 0.0, 0.2215], ["Ga", 0.1667, 0.3333, 0.2215], ["Ga", 0.3333, 0.6667, 0.2215], ["Ga", 0.3333, 0.1667, 0.2215], ["Ga", 0.5, 0.5, 0.2215], ["Ga", 0.6667, 0.8333, 0.2215], ["Ga", 0.5, 0.0, 0.2215], ["Ga", 0.6667, 0.3333, 0.2215], ["Ga", 0.8333, 0.6667, 0.2215], ["Ga", 0.8333, 0.1667, 0.2215], ["N", 0.1667, 0.6667, 0.2351], ["N", 0.3333, 1.0, 0.2351], ["N", 0.1667, 0.1667, 0.2351], ["N", 0.3333, 0.5, 0.2351], ["N", 0.5, 0.8333, 0.2351], ["N", 0.5, 0.3333, 0.2351], ["N", 0.6667, 0.6667, 0.2351], ["N", 0.8333, 1.0, 0.2351], ["N", 0.6667, 0.1667, 0.2351], ["N", 0.8333, 0.5, 0.2351], ["N", 0.0, 0.8333, 0.2351], ["N", 1.0, 0.3333, 0.2351], ["H", 0.3333, 1.0, 0.2569], ["H", 0.1667, 0.1667, 0.2569], ["H", 0.3333, 0.5, 0.2569], ["H", 0.5, 0.8333, 0.2569], ["H", 0.6667, 0.6667, 0.2569], ["H", 0.6667, 0.1667, 0.2569], ["H", 0.8333, 0.5, 0.2569], ["H", 0.0, 0.8333, 0.2569], ["H", 1.0, 0.3333, 0.2569], ["O", 0.442, 0.278, 0.8708], ["O", 0.1298, 0.4032, 0.8525], ["O", 0.3837, 0.4901, 0.751], ["Y", 0.0643, 0.9569, 0.7926], ["Ti", 0.1555, 0.3277, 0.8852], ["Y", 0.6631, 0.3037, 0.8643], ["O", 0.35, 0.8741, 0.6811], ["O", 0.2861, 0.0086, 0.8053], ["Ti", 0.1679, 0.5065, 0.6535], ["O", 0.7223, 0.3436, 0.6367], ["O", 0.9716, 0.7277, 0.8722], ["O", 0.6517, 0.1574, 0.9044], ["Ti", 0.4978, 0.8695, 0.6637], ["Ti", 0.8255, 0.0667, 0.8233], ["O", 0.1494, 0.5809, 0.909], ["O", 0.0901, 0.6935, 0.7495], ["O", 0.8157, 0.1449, 0.6375], ["Ti", 0.8749, 0.6374, 0.8419], ["O", 0.9189, 0.2525, 0.8046], ["O", 0.7816, 0.7171, 0.8206], ["O", 0.1365, 0.4989, 0.6926], ["O", 0.0009, 0.0047, 0.96], ["O", 0.6854, 0.354, 0.9613], ["O", 0.5378, 0.5253, 0.6371], ["Ti", 0.6049, 0.5862, 0.8176], ["O", 0.2822, 0.0859, 0.6882], ["O", 0.1971, 0.8516, 0.9662], ["Ti", 0.1402, 0.477, 0.9383], ["Ti", 0.8473, 0.5081, 0.6654], ["Ti", 0.1562, 0.0407, 0.7208], ["O", 0.8094, 0.6039, 0.7588], ["O", 0.8091, 0.2103, 0.735], ["O", 0.9547, 0.0212, 0.8213], ["Y", 0.9338, 0.8413, 0.9237], ["O", 0.8757, 0.0036, 0.9129], ["O", 0.3895, 0.1413, 0.922], ["Ti", 0.9694, 0.1454, 0.9416], ["Ti", 0.0072, 0.8207, 0.6579], ["Ti", 0.5875, 0.652, 0.6649], ["O", 0.0195, 0.9156, 0.6924], ["O", 0.7335, 0.0319, 0.786], ["O", 0.8528, 0.6724, 0.961], ["Ti", 0.5827, 0.2192, 0.9318], ["Y", 0.2078, 0.7128, 0.7118], ["Ti", 0.9688, 0.3046, 0.7115], ["O", 0.0794, 0.3553, 0.7445], ["O", 0.6791, 0.513, 0.8527], ["O", 0.8831, 0.4624, 0.8441], ["O", 0.7299, 0.6516, 0.9133], ["O", 0.7623, 0.765, 0.6798], ["O", 0.361, 0.1675, 0.6354], ["O", 0.6076, 0.8354, 0.96], ["O", 0.3194, 0.6182, 0.9585], ["Y", 0.8447, 0.9955, 0.667], ["Y", 0.4743, 0.3142, 0.6968], ["O", 0.4855, 0.0656, 0.9621], ["O", 0.1002, 0.5439, 0.8032], ["Ti", 0.4686, 0.7535, 0.9345], ["O", 0.8534, 0.4171, 0.7765], ["O", 0.3805, 0.8537, 0.9208], ["O", 0.2147, 0.2019, 0.7805], ["O", 0.3213, 0.6654, 0.6382], ["Y", 0.5551, 0.8482, 0.7681], ["Y", 0.5323, 0.525, 0.8866], ["O", 0.1672, 0.3597, 0.6378], ["Ti", 0.3881, 0.9675, 0.8307], ["Y", 0.7082, 0.0003, 0.8875], ["Y", 0.8472, 0.7452, 0.7223], ["Ti", 0.3624, 0.0426, 0.6597], ["O", 0.4438, 0.8647, 0.8052], ["O", 0.1565, 0.1609, 0.8839], ["O", 0.8363, 0.1489, 0.9615], ["O", 0.3868, 0.7319, 0.7361], ["O", 0.028, 0.2984, 0.9143], ["O", 0.2489, 0.2372, 0.7234], ["Ti", 0.3091, 0.9511, 0.9385], ["Y", 0.1879, 0.76, 0.8836], ["O", 0.0184, 0.5107, 0.6377], ["O", 0.5488, 0.7489, 0.9025], ["O", 0.0238, 0.4905, 0.9621], ["O", 0.5475, 0.1172, 0.8389], ["O", 0.9915, 0.6704, 0.6851], ["O", 0.8695, 0.6579, 0.6374], ["Ti", 0.4872, 0.7638, 0.8333], ["O", 0.1583, 0.9078, 0.9136], ["O", 0.6592, 0.902, 0.8441], ["O", 0.5439, 0.6974, 0.7988], ["O", 0.0041, 0.725, 0.8088], ["O", 0.6167, 0.204, 0.7766], ["O", 0.6299, 0.8203, 0.6391], ["O", 0.8342, 0.1629, 0.8567], ["O", 0.9985, 0.9369, 0.7471], ["Ti", 0.0047, 0.4058, 0.8281], ["O", 0.4887, 0.5977, 0.8467], ["O", 0.9762, 0.1673, 0.6961], ["O", 0.3137, 0.443, 0.9023], ["O", 0.4962, 0.9987, 0.6354], ["O", 0.5431, 0.5104, 0.96], ["O", 0.6553, 0.0124, 0.6803], ["Ti", 0.4711, 0.6296, 0.7234], ["O", 0.2825, 0.9787, 0.863], ["Y", 0.3993, 0.1693, 0.7727], ["Ti", 0.2228, 0.3275, 0.7535], ["Ti", 0.685, 0.4234, 0.7665], ["O", 0.3613, 0.7946, 0.8544], ["O", 0.4912, 0.5176, 0.6951], ["Ti", 0.7852, 0.2157, 0.7724], ["O", 0.48, 0.7209, 0.6853], ["O", 0.269, 0.0075, 0.7423], ["O", 0.9685, 0.9487, 0.6367], ["O", 0.1725, 0.8728, 0.6391], ["O", 0.6427, 0.7442, 0.7375], ["O", 0.5773, 0.4287, 0.796], ["O", 0.1352, 0.3049, 0.9609], ["Ti", 0.0007, 0.6056, 0.7802], ["Ti", 0.2998, 0.1246, 0.8849], ["O", 0.8475, 0.3374, 0.6832], ["Ti", 0.7069, 0.198, 0.6616], ["Ti", 0.6951, 0.5281, 0.9423], ["O", 0.7114, 0.4859, 0.6867], ["O", 0.5402, 0.1749, 0.6768], ["O", 0.5494, 0.3362, 0.7398], ["O", 0.6301, 0.3855, 0.9115]]}, "structure_after_r2scan": {"lattice_angstrom": [[9.567, 5.524, 0.0], [-9.567, 5.524, 0.0], [0.0, 0.0, 46.903]], "sites_fractional": [["Ga", 0.9996, 0.4997, 0.598], ["Ga", 0.1688, 0.8363, 0.5987], ["Ga", 0.9972, 0.9941, 0.598], ["Ga", 0.1671, 0.3335, 0.5988], ["Ga", 0.3334, 0.6663, 0.5983], ["Ga", 0.3361, 0.1674, 0.5979], ["Ga", 0.5039, 0.5009, 0.5985], ["Ga", 0.6629, 0.8308, 0.5994], ["Ga", 0.4997, 0.9996, 0.5961], ["Ga", 0.6707, 0.3333, 0.5985], ["Ga", 0.8363, 0.665, 0.5979], ["Ga", 0.8327, 0.1651, 0.5985], ["N", 0.1672, 0.6686, 0.585], ["N", 0.3328, 0.9994, 0.5837], ["N", 0.1654, 0.165, 0.5858], ["N", 0.3357, 0.4997, 0.5849], ["N", 0.499, 0.8312, 0.5842], ["N", 0.5042, 0.3347, 0.5849], ["N", 0.6712, 0.6692, 0.585], ["N", 0.8312, 0.9971, 0.5851], ["N", 0.6673, 0.1662, 0.5841], ["N", 0.8346, 0.4993, 0.584], ["N", 0.0018, 0.8314, 0.584], ["N", 0.9994, 0.3321, 0.5847], ["Ga", 0.1668, 0.6674, 0.5432], ["Ga", 0.3328, 0.9996, 0.5426], ["Ga", 0.1663, 0.1666, 0.5435], ["Ga", 0.3338, 0.5, 0.5432], ["Ga", 0.5, 0.8327, 0.5428], ["Ga", 0.5011, 0.3339, 0.5432], ["Ga", 0.6676, 0.6675, 0.5433], ["Ga", 0.8326, 0.9994, 0.5434], ["Ga", 0.6672, 0.1671, 0.5428], ["Ga", 0.8335, 0.4999, 0.5428], ["Ga", 0.0004, 0.8329, 0.5428], ["Ga", 0.9998, 0.3331, 0.5432], ["N", 0.0, 0.5, 0.5292], ["N", 0.1667, 0.8333, 0.5292], ["N", 0.0, 0.0, 0.5292], ["N", 0.1667, 0.3333, 0.5292], ["N", 0.3333, 0.6667, 0.5292], ["N", 0.3333, 0.1667, 0.5292], ["N", 0.5, 0.5, 0.5292], ["N", 0.6667, 0.8333, 0.5292], ["N", 0.5, 0.0, 0.5292], ["N", 0.6667, 0.3333, 0.5292], ["N", 0.8333, 0.6667, 0.5292], ["N", 0.8333, 0.1667, 0.5292], ["Ga", 0.0, 0.5, 0.4875], ["Ga", 0.1667, 0.8333, 0.4875], ["Ga", 0.0, 0.0, 0.4875], ["Ga", 0.1667, 0.3333, 0.4875], ["Ga", 0.3333, 0.6667, 0.4875], ["Ga", 0.3333, 0.1667, 0.4875], ["Ga", 0.5, 0.5, 0.4875], ["Ga", 0.6667, 0.8333, 0.4875], ["Ga", 0.5, 0.0, 0.4875], ["Ga", 0.6667, 0.3333, 0.4875], ["Ga", 0.8333, 0.6667, 0.4875], ["Ga", 0.8333, 0.1667, 0.4875], ["N", 0.1667, 0.6667, 0.4738], ["N", 0.3333, 1.0, 0.4738], ["N", 0.1667, 0.1667, 0.4738], ["N", 0.3333, 0.5, 0.4738], ["N", 0.5, 0.8333, 0.4738], ["N", 0.5, 0.3333, 0.4738], ["N", 0.6667, 0.6667, 0.4738], ["N", 0.8333, 1.0, 0.4738], ["N", 0.6667, 0.1667, 0.4738], ["N", 0.8333, 0.5, 0.4738], ["N", 0.0, 0.8333, 0.4738], ["N", 1.0, 0.3333, 0.4738], ["Ga", 0.1667, 0.6667, 0.4321], ["Ga", 0.3333, 1.0, 0.4321], ["Ga", 0.1667, 0.1667, 0.4321], ["Ga", 0.3333, 0.5, 0.4321], ["Ga", 0.5, 0.8333, 0.4321], ["Ga", 0.5, 0.3333, 0.4321], ["Ga", 0.6667, 0.6667, 0.4321], ["Ga", 0.8333, 1.0, 0.4321], ["Ga", 0.6667, 0.1667, 0.4321], ["Ga", 0.8333, 0.5, 0.4321], ["Ga", 0.0, 0.8333, 0.4321], ["Ga", 1.0, 0.3333, 0.4321], ["N", 0.0, 0.5, 0.4184], ["N", 0.1667, 0.8333, 0.4184], ["N", 0.0, 0.0, 0.4184], ["N", 0.1667, 0.3333, 0.4184], ["N", 0.3333, 0.6667, 0.4184], ["N", 0.3333, 0.1667, 0.4184], ["N", 0.5, 0.5, 0.4184], ["N", 0.6667, 0.8333, 0.4184], ["N", 0.5, 0.0, 0.4184], ["N", 0.6667, 0.3333, 0.4184], ["N", 0.8333, 0.6667, 0.4184], ["N", 0.8333, 0.1667, 0.4184], ["Ga", 0.0, 0.5, 0.3767], ["Ga", 0.1667, 0.8333, 0.3767], ["Ga", 0.0, 0.0, 0.3767], ["Ga", 0.1667, 0.3333, 0.3767], ["Ga", 0.3333, 0.6667, 0.3767], ["Ga", 0.3333, 0.1667, 0.3767], ["Ga", 0.5, 0.5, 0.3767], ["Ga", 0.6667, 0.8333, 0.3767], ["Ga", 0.5, 0.0, 0.3767], ["Ga", 0.6667, 0.3333, 0.3767], ["Ga", 0.8333, 0.6667, 0.3767], ["Ga", 0.8333, 0.1667, 0.3767], ["N", 0.1667, 0.6667, 0.3631], ["N", 0.3333, 1.0, 0.3631], ["N", 0.1667, 0.1667, 0.3631], ["N", 0.3333, 0.5, 0.3631], ["N", 0.5, 0.8333, 0.3631], ["N", 0.5, 0.3333, 0.3631], ["N", 0.6667, 0.6667, 0.3631], ["N", 0.8333, 1.0, 0.3631], ["N", 0.6667, 0.1667, 0.3631], ["N", 0.8333, 0.5, 0.3631], ["N", 0.0, 0.8333, 0.3631], ["N", 1.0, 0.3333, 0.3631], ["H", 0.3333, 1.0, 0.3413], ["H", 0.1667, 0.1667, 0.3413], ["H", 0.3333, 0.5, 0.3413], ["H", 0.5, 0.8333, 0.3413], ["H", 0.6667, 0.6667, 0.3413], ["H", 0.6667, 0.1667, 0.3413], ["H", 0.8333, 0.5, 0.3413], ["H", 0.0, 0.8333, 0.3413], ["H", 1.0, 0.3333, 0.3413], ["Ga", 0.9996, 0.4983, 0.9997], ["Ga", 0.1669, 0.8323, 0.0031], ["Ga", 0.9985, 0.9985, 0.9991], ["Ga", 0.1639, 0.332, 0.9988], ["Ga", 0.329, 0.6623, 0.9982], ["Ga", 0.3338, 0.1673, 0.0071], ["Ga", 0.5034, 0.5041, 0.9982], ["Ga", 0.6591, 0.8364, 0.9977], ["Ga", 0.4993, 0.0088, 0.9986], ["Ga", 0.6712, 0.3357, 0.0], ["Ga", 0.8371, 0.6711, 0.0003], ["Ga", 0.8342, 0.1668, 0.0002], ["N", 0.1665, 0.6639, 0.014], ["N", 0.3343, 0.0021, 0.0157], ["N", 0.1653, 0.1663, 0.0136], ["N", 0.3344, 0.4981, 0.0124], ["N", 0.492, 0.8359, 0.0123], ["N", 0.5023, 0.3362, 0.0132], ["N", 0.6673, 0.6724, 0.0126], ["N", 0.8301, 0.9968, 0.013], ["N", 0.6683, 0.1685, 0.0135], ["N", 0.8354, 0.503, 0.0138], ["N", 0.0011, 0.8361, 0.0143], ["N", 0.9995, 0.3322, 0.0143], ["Ga", 0.1669, 0.6651, 0.0553], ["Ga", 0.3342, 0.9991, 0.0568], ["Ga", 0.1645, 0.1667, 0.0558], ["Ga", 0.3335, 0.4998, 0.0545], ["Ga", 0.4986, 0.8335, 0.0544], ["Ga", 0.5023, 0.3359, 0.0557], ["Ga", 0.6669, 0.6683, 0.0545], ["Ga", 0.8321, 0.9989, 0.0547], ["Ga", 0.667, 0.1666, 0.0551], ["Ga", 0.8345, 0.5008, 0.0552], ["Ga", 0.9995, 0.8338, 0.0556], ["Ga", 0.9997, 0.3332, 0.0552], ["N", 0.0, 0.5, 0.069], ["N", 0.1667, 0.8333, 0.069], ["N", 0.0, 0.0, 0.069], ["N", 0.1667, 0.3333, 0.069], ["N", 0.3333, 0.6667, 0.069], ["N", 0.3333, 0.1667, 0.069], ["N", 0.5, 0.5, 0.069], ["N", 0.6667, 0.8333, 0.069], ["N", 0.5, 0.0, 0.069], ["N", 0.6667, 0.3333, 0.069], ["N", 0.8333, 0.6667, 0.069], ["N", 0.8333, 0.1667, 0.069], ["Ga", 0.0, 0.5, 0.1107], ["Ga", 0.1667, 0.8333, 0.1107], ["Ga", 0.0, 0.0, 0.1107], ["Ga", 0.1667, 0.3333, 0.1107], ["Ga", 0.3333, 0.6667, 0.1107], ["Ga", 0.3333, 0.1667, 0.1107], ["Ga", 0.5, 0.5, 0.1107], ["Ga", 0.6667, 0.8333, 0.1107], ["Ga", 0.5, 0.0, 0.1107], ["Ga", 0.6667, 0.3333, 0.1107], ["Ga", 0.8333, 0.6667, 0.1107], ["Ga", 0.8333, 0.1667, 0.1107], ["N", 0.1667, 0.6667, 0.1244], ["N", 0.3333, 1.0, 0.1244], ["N", 0.1667, 0.1667, 0.1244], ["N", 0.3333, 0.5, 0.1244], ["N", 0.5, 0.8333, 0.1244], ["N", 0.5, 0.3333, 0.1244], ["N", 0.6667, 0.6667, 0.1244], ["N", 0.8333, 1.0, 0.1244], ["N", 0.6667, 0.1667, 0.1244], ["N", 0.8333, 0.5, 0.1244], ["N", 0.0, 0.8333, 0.1244], ["N", 1.0, 0.3333, 0.1244], ["Ga", 0.1667, 0.6667, 0.1661], ["Ga", 0.3333, 1.0, 0.1661], ["Ga", 0.1667, 0.1667, 0.1661], ["Ga", 0.3333, 0.5, 0.1661], ["Ga", 0.5, 0.8333, 0.1661], ["Ga", 0.5, 0.3333, 0.1661], ["Ga", 0.6667, 0.6667, 0.1661], ["Ga", 0.8333, 1.0, 0.1661], ["Ga", 0.6667, 0.1667, 0.1661], ["Ga", 0.8333, 0.5, 0.1661], ["Ga", 0.0, 0.8333, 0.1661], ["Ga", 1.0, 0.3333, 0.1661], ["N", 0.0, 0.5, 0.1798], ["N", 0.1667, 0.8333, 0.1798], ["N", 0.0, 0.0, 0.1798], ["N", 0.1667, 0.3333, 0.1798], ["N", 0.3333, 0.6667, 0.1798], ["N", 0.3333, 0.1667, 0.1798], ["N", 0.5, 0.5, 0.1798], ["N", 0.6667, 0.8333, 0.1798], ["N", 0.5, 0.0, 0.1798], ["N", 0.6667, 0.3333, 0.1798], ["N", 0.8333, 0.6667, 0.1798], ["N", 0.8333, 0.1667, 0.1798], ["Ga", 0.0, 0.5, 0.2215], ["Ga", 0.1667, 0.8333, 0.2215], ["Ga", 0.0, 0.0, 0.2215], ["Ga", 0.1667, 0.3333, 0.2215], ["Ga", 0.3333, 0.6667, 0.2215], ["Ga", 0.3333, 0.1667, 0.2215], ["Ga", 0.5, 0.5, 0.2215], ["Ga", 0.6667, 0.8333, 0.2215], ["Ga", 0.5, 0.0, 0.2215], ["Ga", 0.6667, 0.3333, 0.2215], ["Ga", 0.8333, 0.6667, 0.2215], ["Ga", 0.8333, 0.1667, 0.2215], ["N", 0.1667, 0.6667, 0.2351], ["N", 0.3333, 1.0, 0.2351], ["N", 0.1667, 0.1667, 0.2351], ["N", 0.3333, 0.5, 0.2351], ["N", 0.5, 0.8333, 0.2351], ["N", 0.5, 0.3333, 0.2351], ["N", 0.6667, 0.6667, 0.2351], ["N", 0.8333, 1.0, 0.2351], ["N", 0.6667, 0.1667, 0.2351], ["N", 0.8333, 0.5, 0.2351], ["N", 0.0, 0.8333, 0.2351], ["N", 1.0, 0.3333, 0.2351], ["H", 0.3333, 1.0, 0.2569], ["H", 0.1667, 0.1667, 0.2569], ["H", 0.3333, 0.5, 0.2569], ["H", 0.5, 0.8333, 0.2569], ["H", 0.6667, 0.6667, 0.2569], ["H", 0.6667, 0.1667, 0.2569], ["H", 0.8333, 0.5, 0.2569], ["H", 0.0, 0.8333, 0.2569], ["H", 1.0, 0.3333, 0.2569], ["O", 0.4418, 0.2849, 0.8702], ["O", 0.1303, 0.4144, 0.8521], ["O", 0.3845, 0.4909, 0.7511], ["Y", 0.0796, 0.9639, 0.7898], ["Ti", 0.1477, 0.3269, 0.8841], ["Y", 0.6634, 0.3144, 0.8652], ["O", 0.3494, 0.8701, 0.6807], ["O", 0.3004, 0.0207, 0.8063], ["Ti", 0.1663, 0.5039, 0.6534], ["O", 0.7216, 0.3398, 0.6366], ["O", 0.9755, 0.7316, 0.8712], ["O", 0.6559, 0.1662, 0.9043], ["Ti", 0.498, 0.8655, 0.663], ["Ti", 0.8348, 0.0668, 0.8234], ["O", 0.1523, 0.5882, 0.909], ["O", 0.0953, 0.7047, 0.7486], ["O", 0.8152, 0.1424, 0.6375], ["Ti", 0.8755, 0.6416, 0.8411], ["O", 0.9213, 0.2546, 0.8054], ["O", 0.7787, 0.716, 0.8197], ["O", 0.1346, 0.4976, 0.6925], ["O", 0.0022, 0.0093, 0.9599], ["O", 0.6872, 0.3595, 0.9611], ["O", 0.5361, 0.5215, 0.6368], ["Ti", 0.6027, 0.5848, 0.8184], ["O", 0.2833, 0.0779, 0.6901], ["O", 0.1977, 0.8535, 0.9655], ["Ti", 0.1389, 0.4793, 0.9375], ["Ti", 0.8454, 0.5063, 0.665], ["Ti", 0.1543, 0.0452, 0.7209], ["O", 0.8183, 0.6056, 0.7584], ["O", 0.8062, 0.2119, 0.7355], ["O", 0.959, 0.017, 0.8184], ["Y", 0.9345, 0.8465, 0.9236], ["O", 0.8745, 0.0063, 0.9133], ["O", 0.392, 0.1477, 0.9214], ["Ti", 0.9693, 0.1493, 0.9414], ["Ti", 0.0049, 0.8189, 0.6579], ["Ti", 0.5856, 0.6457, 0.6651], ["O", 0.0159, 0.9201, 0.6917], ["O", 0.7358, 0.0339, 0.7863], ["O", 0.8535, 0.677, 0.961], ["Ti", 0.584, 0.2246, 0.9317], ["Y", 0.2106, 0.7094, 0.7114], ["Ti", 0.965, 0.3054, 0.7118], ["O", 0.0781, 0.3582, 0.7445], ["O", 0.6803, 0.5205, 0.8534], ["O", 0.8808, 0.4662, 0.8424], ["O", 0.7318, 0.656, 0.9131], ["O", 0.7607, 0.7613, 0.6796], ["O", 0.3554, 0.1617, 0.636], ["O", 0.6082, 0.8394, 0.9599], ["O", 0.3185, 0.6221, 0.9584], ["Y", 0.8447, 0.992, 0.6675], ["Y", 0.4744, 0.3123, 0.6973], ["O", 0.485, 0.071, 0.9621], ["O", 0.1046, 0.5524, 0.8017], ["Ti", 0.4662, 0.7587, 0.9348], ["O", 0.8586, 0.4205, 0.7771], ["O", 0.3843, 0.8632, 0.9201], ["O", 0.2171, 0.2104, 0.7807], ["O", 0.3194, 0.6623, 0.6379], ["Y", 0.5586, 0.8475, 0.7686], ["Y", 0.5271, 0.5278, 0.8875], ["O", 0.1659, 0.3575, 0.6377], ["Ti", 0.3993, 0.9755, 0.8313], ["Y", 0.7094, 0.0063, 0.887], ["Y", 0.8507, 0.7464, 0.7218], ["Ti", 0.3629, 0.0397, 0.6604], ["O", 0.4505, 0.8711, 0.8056], ["O", 0.1528, 0.1624, 0.8825], ["O", 0.8362, 0.1529, 0.9612], ["O", 0.3915, 0.7346, 0.736], ["O", 0.0246, 0.3021, 0.9139], ["O", 0.2459, 0.2417, 0.7223], ["Ti", 0.3099, 0.9576, 0.938], ["Y", 0.1911, 0.7679, 0.8832], ["O", 0.0174, 0.5085, 0.6375], ["O", 0.5413, 0.7433, 0.9032], ["O", 0.0218, 0.4928, 0.9614], ["O", 0.561, 0.1217, 0.841], ["O", 0.9865, 0.67, 0.6852], ["O", 0.8686, 0.6553, 0.637], ["Ti", 0.4894, 0.7664, 0.8336], ["O", 0.1604, 0.9162, 0.9131], ["O", 0.6626, 0.903, 0.8441], ["O", 0.5402, 0.6951, 0.7995], ["O", 0.0052, 0.7309, 0.8075], ["O", 0.6209, 0.2106, 0.7777], ["O", 0.6277, 0.817, 0.639], ["O", 0.8544, 0.1554, 0.8581], ["O", 0.993, 0.9388, 0.746], ["Ti", 0.0086, 0.4165, 0.8265], ["O", 0.487, 0.5995, 0.8475], ["O", 0.9723, 0.1695, 0.696], ["O", 0.3045, 0.4405, 0.902], ["O", 0.4928, 0.9948, 0.6353], ["O", 0.5432, 0.5141, 0.9597], ["O", 0.6537, 0.0091, 0.6798], ["Ti", 0.4732, 0.6298, 0.7234], ["O", 0.2904, 0.9874, 0.8635], ["Y", 0.4062, 0.186, 0.7747], ["Ti", 0.2221, 0.3307, 0.7531], ["Ti", 0.6908, 0.4256, 0.767], ["O", 0.3652, 0.8015, 0.8547], ["O", 0.4872, 0.5135, 0.6951], ["Ti", 0.787, 0.217, 0.7732], ["O", 0.4791, 0.7171, 0.685], ["O", 0.2597, 0.0195, 0.7464], ["O", 0.9636, 0.9444, 0.6362], ["O", 0.1688, 0.8688, 0.639], ["O", 0.6448, 0.7432, 0.7372], ["O", 0.5782, 0.4296, 0.7961], ["O", 0.1367, 0.3084, 0.9603], ["Ti", 0.0011, 0.6134, 0.7789], ["Ti", 0.2999, 0.131, 0.8845], ["O", 0.8467, 0.3382, 0.6831], ["Ti", 0.7077, 0.1954, 0.6618], ["Ti", 0.6963, 0.533, 0.9421], ["O", 0.7048, 0.4818, 0.6852], ["O", 0.5398, 0.1726, 0.6767], ["O", 0.5553, 0.3401, 0.7401], ["O", 0.629, 0.3902, 0.9114]]}, "definitions": "The barrier for holes is the channel's valence edge less the insulator's, and that for electrons is the insulator's conduction edge less the channel's. By our own rule, the glass's valence edge passes over one filled level for every 20 anions, which in oxides usually puts it 0.2 to 0.7 eV under the highest, and with nitrogen can put it further. Its conduction edge passes over up to as many empty levels that are spread over fewer than ten atoms.", "run_times": ["r²SCAN and HSE06 on the channel's crystal (4 atoms): 11 s on 16 vCPUs (Intel Xeon).", "melt, quench and vibrations of the glass with PET-MAD, 6 runs (97 atoms): 1,514 to 4,468 s each on 4 vCPUs (AMD EPYC).", "r²SCAN relaxation of the glass in the DFT code, 6 runs (97 atoms): 209 to 408 s each on 16 vCPUs (AMD EPYC).", "levels of the glass in the DFT code, once with HSE06 and twice with dielectric-dependent PBE0, 6 runs (97 atoms): 216 to 552 s each on 16 vCPUs (AMD EPYC, Intel Xeon).", "melt and quench of the insulator on the channel with PET-MAD, 10 runs (291 atoms): 898 to 1,803 s each on 16 vCPUs (AMD EPYC, Intel Xeon).", "r²SCAN relaxation of the stack in the DFT code, 10 runs (381 atoms): 363 to 919 s each on 16 vCPUs (AMD EPYC, Intel Xeon)."]}